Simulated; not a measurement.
{"formula": "Rb2(PF6)Cl", "space_group": "C2/m", "property": "effective masses", "method": {"name": "r²SCAN without spin–orbit coupling or phonons, as the bare bands' conductivity masses, averaged over each edge's carriers at 300 K", "program": "The DFT code and BoltzTraP2 26.3.1", "known_error": "We have no test on bands as narrow as its holes', whose masses depend strongly on the functional, and whose real carriers often hop as small polarons, while in our tests the electrons' masses of 12 semiconductors were 8% off HSE06's."}, "notes": ["A carrier's mass is the harmonic mean over directions.", "The distance to the next band is the least at one k-point, among the states within 0.1 eV of the edge.", "A density-of-states mass gives the effective density of states at 300 K, and can lie under the conductivity mass where a band isn't parabolic.", "Values are capped at 50 mₑ. A heavier mass is only rough, and the interpolation's noise can make it far too light.", "Coordinates of k are in the reciprocal axes of the conventional cell.", "The remaining notes are on the crystal's structure and ground state.", "The gap of a halide in r²SCAN is typically 25 to 35% too narrow, by our tests."], "values": {"electron_mass_mₑ": 0.53, "electron_masses_by_direction_mₑ": {"at 2° from a": 0.52, "across that direction": 0.54}, "electron_density_of_states_mass_mₑ": 0.53, "effective_density_of_conduction_states_at_300_K_per_cm3": 9.6e+18, "conduction_bottom_at": "Γ", "distance_to_the_next_conduction_band_eV": 2.13, "hole_mass_mₑ": 48, "hole_masses_by_direction_mₑ": {"at 2° from a": 30, "along b": 38, "at 2° from the normal to the ab plane": "over 50"}, "hole_density_of_states_mass_mₑ": 32, "effective_density_of_valence_states_at_300_K_per_cm3": 4.6e+21, "valence_top_at": "zone-boundary point k = (1, 0, 0)", "distance_to_the_next_valence_band_eV": 0.09}, "structure": {"cell": {"a": 9.618, "b": 5.151, "c": 8.091, "beta": 110.48}, "sites": [["Rb", "4i", 0.2286, 0, 0.7021], ["P", "2a", 0, 0, 0], ["Cl", "2d", 0, 0.5, 0.5], ["F", "4i", 0.1085, 0, 0.2063], ["F", "8j", 0.1006, 0.2213, 0.9571]], "relaxed_in": "r²SCAN", "starting_structure": "a calculated one from the Alexandria database"}, "ground_state": {"method": "r²SCAN", "program": "dft", "energy_above_hull_meV_per_atom": 24, "magnetic_order": "none"}, "notes_on_the_results": {"notes": ["Holes, whose edge lies at the zone-boundary point k = (1, 0, 0): 29.9 mₑ at 2° from a, 38.5 along b and 340 at 2° from the normal to the ab plane, with a harmonic mean of 48.2. Their density-of-states mass, with all bands and valleys, is 32.3 mₑ. At the edge's own wavevector, the next band lies 0.17 eV lower. Among the states within 0.1 eV of the edge, that vertical distance falls to about 0.09 eV."]}, "run_times": {"this_property": ["r²SCAN single point with band energies (10 atoms, 64 k-points, bands at 93 k-points): 31 s on 4 vCPUs (Intel Xeon).", "r²SCAN single point with band energies, 4 runs (10 atoms, 64 k-points): from 4 s (bands at 140 k-points) to 13 s (bands at 320 k-points) on 16 vCPUs, summing to 30 s.", "BoltzTraP2, band interpolation and Boltzmann transport (10 atoms, 4 bands, 298 irreducible k-points): 6 s on 4 vCPUs (AMD EPYC).", "Together these used 10 vCPU-minutes."]}}